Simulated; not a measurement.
{"formula": "SrCaMg2F8", "space_group": "I-4", "property": "point defect", "of": {"defect": "Eu on Ca's site"}, "method": {"name": "r²SCAN supercell at one k-point, searched from several starting structures in PBEsol, corrected for its size, and set against HSE06's band edges", "program": "VASP 6.6.1, with our DFT code for the band edges and the permittivity, and pydefect 0.10.1 for the correction", "known_error": "Levels of a 4f shell weren't checked against measurement, but in r²SCAN Eu's lay 1.1 and 2.9 eV nearer the valence band, in two crystals, than an empirical model of spectra puts them; formation energies were 0.5 eV off for Schottky and Frenkel pairs, nearly all in halides, and a like calculation of neutral oxygen vacancies was 0.8 eV off."}, "notes": ["Charges from +1 to −1 were calculated, in a supercell of 60 atoms whose images lie 10.1 Å apart. There, at one mean-value k-point, away from Γ, VASP relaxed ten defect structures with PBEsol, and then, with r²SCAN, the best at each charge that the defect held. A relaxation stops, often at its first step in the second functional, once it is predicted to gain under 4 meV more in the first or 8 meV in the second, and that gain is counted. One that runs out of steps may have up to 50 meV left. The size correction (after Kumagai and Oba) uses a static permittivity of 10.6 to 13.9 by axis.", "Each charge's spin was set by Hund's rule. Only the nearest neighbours are listed, so longer bonds may be left out.", "The remaining notes are on the crystal's structure and ground state.", "The gap of a halide in r²SCAN is typically 25 to 35% too narrow, by our tests."], "caution": "Some of these results are doubtful; see the notes after them.", "structure": {"cell": {"a": 5.33, "c": 11.206}, "sites": [["Sr", "2a", 0, 0, 0], ["Ca", "2c", 0, 0.5, 0.25], ["Mg", "2b", 0, 0, 0.5], ["Mg", "2d", 0, 0.5, 0.75], ["F", "8g", 0.165, 0.252, 0.4089], ["F", "8g", 0.1827, 0.749, 0.8346]], "relaxed_in": "r²SCAN", "starting_structure": "a calculated one from the Alexandria database"}, "values": {"stable_charges": null, "transition_levels": null, "formation_energy_with_fermi_level_at_valence_band_top_eV": null, "formation_energy_with_fermi_level_in_mid_gap_eV": null}, "ground_state": {"method": "r²SCAN", "program": "our DFT code", "energy_above_hull_meV_per_atom": 67, "magnetic_order": "none"}, "notes_on_the_results": {"notes": ["The band edges are HSE06's, by our DFT code, 9.2 eV apart. Aligned by the mean electrostatic potential, HSE06's valence-band top lies 1.07 eV below r²SCAN's, and its conduction-band bottom 0.33 eV above r²SCAN's, whose gap is 7.75 eV with the supercell's settings. Unless it is said below, a deep level stays put while those edges move, so its depth changes by that edge's shift.", "The defect's levels aren't settled, since at a charge of +1 the whole cell rearranged. Started from the same rearrangement, the perfect supercell gains nothing that matters in PBEsol, so the rearrangement is the defect's own, and reaches too far for this cell.", "The study goes on without counting those runs of the defect, so none of the numbers below is settled. That leaves no calculated state at a charge of +1, though one there may be stable. It may lie far lower, so any formation energy below may be far too high, and any charge beyond those that were calculated is a guess. The states that are counted give no level in the gap.", "At a charge of 0, with seven unpaired electrons and 99% of the atoms' spin on one Eu, it has 8 F at 2.47 to 2.50 Å, where Ca had 8 F at 2.36 to 2.39 Å.", "Formation energy, not settled: 0.01 eV with the Fermi level in mid-gap (0.01 eV at the valence-band top and 0.01 eV at the conduction-band bottom), under the conditions of growth that favour the defect most, with chemical potentials, counted from the elements at 0 K, of −1.65 eV for Eu and −2.11 eV for Ca, in equilibrium with solid CaF₂ from the Materials Project and solid EuF₂ from the Materials Project. These energies put the crystal 67 meV per atom above its competing phases of other formulas, so it is taken as level with them, which narrows the chemical potentials' range or fixes them.", "At a charge of +1 at least one starting structure didn't settle, or rearranged the whole cell, and is left out. Where Eu has a partly filled d or f shell, its levels are less sure, since r²SCAN misplaces such a shell. Spin–orbit coupling is left out, though it is strong in the f shell of Eu.", "These further numbers aren't settled. A state at a charge of +1 isn't counted, since the whole cell rearranged. If it is counted, then by r²SCAN's own states, at +1, 0 and −1, (+1/0) lies 3.12 eV below the conduction-band bottom. The formation energy in mid-gap is then −1.45 eV, under the conditions of growth that favour the defect most."]}, "run_times": {"this_property": ["Our DFT code, r²SCAN single point (12 atoms, 75 k-points): 9 s on 4 vCPUs (Intel Xeon).", "Our DFT code, HSE06 single point with band energies (12 atoms, 32 k-points, bands at 1 k-point): 19 s on 16 vCPUs (AMD EPYC).", "Our DFT code, r²SCAN single point with band energies (12 atoms, 128 k-points, bands at 4 k-points): 15 s on 4 vCPUs (Intel Xeon).", "Our DFT code, r²SCAN DFPT Γ-point phonons, permittivity and Born charges with their ground state (12 atoms, 75 k-points, further k-points of its own for the field's response): 37 s on 16 vCPUs (Intel Xeon).", "pydefect, finite-size charge corrections, 10 runs: 2 to 3 s each on 4 vCPUs (AMD EPYC), summing to 22 s.", "Its runs, timed or not, include those on the perfect crystal, and any on an element, but not those behind its hull of competing phases."]}}